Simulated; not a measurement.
{"formula": "Rb2AgInCl6", "space_group": "Fm-3m", "property": "lattice thermal conductivity", "of": {"temperature_K": 300}, "method": {"name": "harmonic phonons by finite displacements in r²SCAN+rVV10", "program": "Our DFT code for the forces and phonopy 4.13 for the interpolation, with our own scripts for the force constants and sums", "known_error": "In our tests of r²SCAN, 11 of 136 crystals with a measured structure had an imaginary mode, and in 7 crystals whose lowest mode was at 20i to 73i cm⁻¹, VASP's lay within 9 cm⁻¹ of it."}, "notes": ["The remaining notes are on the crystal's structure and ground state.", "r²SCAN+rVV10 puts Cu's and Ag's filled d levels too high, so such a compound's gap is typically 1 to 2 eV too narrow, and can close."], "caution": "Some of these results are doubtful; see the notes after them.", "structure": {"cell": {"a": 10.332}, "sites": [["Rb", "8c", 0.25, 0.25, 0.25], ["Ag", "4a", 0, 0, 0], ["In", "4b", 0.5, 0.5, 0.5], ["Cl", "24e", 0.2567, 0, 0]], "relaxed_in": "r²SCAN+rVV10", "starting_structure": "a calculated one from the Materials Project"}, "values": {"conductivity_W_per_m_K": null}, "ground_state": {"method": "r²SCAN+rVV10", "program": "our DFT code", "energy_above_hull_meV_per_atom": 1, "magnetic_order": "none"}, "notes_on_the_results": {"notes": ["No conductivity was calculated, since the Boltzmann equation needs every phonon to be real.", "There are imaginary modes at 4 of the 6 wavevectors that were calculated. The lowest calculated mode is 44i cm⁻¹ at Γ. It has 100% of its kinetic energy on Cl. Cl moves furthest. So the crystal would distort at 0 K, unless zero-point motion prevents it. Heat can make such a structure stable, which harmonic phonons can't show."]}, "run_times": {"this_property": ["Our DFT code, r²SCAN+rVV10 single point (10 atoms, 128 k-points): 10 s on 4 vCPUs (Intel Xeon).", "Our DFT code, r²SCAN+rVV10 single point, 24 runs: from 11 s (20 atoms, 64 k-points) to 1.9 min (40 atoms, 32 k-points) on 16 vCPUs, summing to 13 min.", "Our DFT code, r²SCAN DFPT permittivity and Born charges with their ground state (10 atoms, 4×4×4 k-mesh, further k-points of its own for the field's response): 22 s on 4 vCPUs (Intel Xeon).", "phonopy, phonon spectrum and thermal properties from given force constants (10 atoms): 2 s on 4 vCPUs (AMD EPYC).", "phonopy, phonon density of states from given force constants (10 atoms): 2 s on 4 vCPUs (AMD EPYC).", "Together these used 3.6 vCPU-hours."]}}